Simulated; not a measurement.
{"subject": "Segregation of Si in place of Ni to the (011) twin boundary of NiSi (MnP type)", "series": ["Guests in place of Ni at the (011) twin boundary of NiSi (MnP type), in which the guest changes", "Si in place of Ni at the grain boundaries of NiSi (MnP type), in which the boundary changes"], "method": "Plane-wave PAW r²SCAN, at a cutoff of 480 eV, with no spin–orbit coupling, zero-point energy or entropy. The periodic cell has 160 sites and one guest for every 0.66 nm² of the boundary, 8.3 Å from its images. Its size is fixed, and its second boundary, whose atoms are held, is 14.4 Å away. The learned potential PET-MAD proposed forms at the boundary from 36 starts. r²SCAN relaxed 6 of those forms, mostly the likeliest to be lowest. The perfect crystal, in a cell of 96 sites, was searched likewise. A guest beside a vacancy wasn't tried, and a large one may lie lower there. Relaxations ran to 0.015 eV/Å, looser than the program's default, on 6 k-points with a Gaussian smearing of 0.25 eV. Each energy is a single point on 31 k-points, at a smearing of 0.15 eV, with a search for lower electronic states, extrapolated to no smearing. In those the program solves a few k-points and interpolates to the rest, which isn't its default, and the search's trials take a coarser mesh. The other cells' meshes are about as dense. The other methods are such single points on r²SCAN's lowest structures, scaled to their own volume of NiSi: PBEsol (360 eV, lengths × 0.9978) and RPBE (360 eV, lengths × 1.0162). Neighbours are an element's atoms up to 1.25 times as far as its nearest. A segregation energy is a form's energy less that of the guest's lowest form in the perfect crystal, so a negative one means that the boundary binds it. Whether the guest would dissolve or precipitate isn't tested.", "known_errors": "In our tests on 6 cases in conducting compounds, twice the area moved the lowest segregation energy by 0.03 eV on average (3% of the mean size, and at most 0.05 eV), and the change in the work of separation by 0.02 eV on average (2% of the mean size, and at most 0.03 eV). Harder searches on other potentials found a form over 0.05 eV lower, in the bulk or at the boundary, in 1 of 20 random cases, and on the faces in 1 of 20. The wider cells were of NiAl, RuAl and TiN, the searches were in those, ZrN and TaN, and neither had a silicide or an antisite.", "lab_check": "Too few measurements could be compared to pass or fail our segregation energies in conducting compounds. Against the only one, a loosely measured free energy in NiAl, r²SCAN bound the guest too strongly, by 438% of the measured size.", "clean_boundary": {"method": "r²SCAN", "crystal": "MnP type", "disorientation_deg": 62.13, "energy_J_m2": 0.279, "excess_volume_A": 0.04, "work_of_separation_J_m2": 3.16, "roomiest_hole_radius_A": 1.95, "roomiest_hole_radius_in_the_bulk_A": 1.93, "repeat_in_coincidence_cells": 1, "found_by": "A search of 854 trials on interatomic potentials, ranked by the learned PET-MAD, varied the grains' slide, the boundary's number of atoms and its repeat, at the crystal's composition. r²SCAN relaxed the lowest candidates, and this is the lowest of those that ended soundly, or the simplest that ties with it."}, "in_the_perfect_crystal": [{"form": "in place of Ni", "r²SCAN": {"site_without_the_guest": {"neighbours": "6 Si at a mean 2.34 Å and 4 Ni at a mean 2.67 Å", "Voronoi_volume_A3": 11.5}, "guest_to_neighbours_A": {"Si": [2.39, 2.39, 2.4, 2.49, 2.53, 2.53], "Ni": [2.51, 2.58, 2.72, 2.73]}, "guest_Voronoi_volume_A3": 12.6, "largest_move_of_the_host_A": 0.18, "guest_Bader_charge_e": 0.16}}], "at_the_boundary": [{"form": "in place of Ni, on the plane (the roomiest site)", "such_places_per_nm2": 6.02, "r²SCAN": {"site_without_the_guest": {"neighbours": "6 Si at a mean 2.39 Å and 5 Ni at a mean 2.74 Å", "Voronoi_volume_A3": 12.0}, "guest_to_neighbours_A": {"Si": [2.43, 2.47, 2.51, 2.51, 2.53, 2.87], "Ni": [2.49, 2.54, 2.59, 2.69]}, "guest_Voronoi_volume_A3": 13.3, "largest_move_of_the_host_A": 0.22, "guest_Bader_charge_e": 0.12, "segregation_energy_eV": -0.37}}, {"form": "in place of Ni, on the plane (the tightest site)", "such_places_per_nm2": 6.02, "r²SCAN": {"site_without_the_guest": {"neighbours": "6 Si at a mean 2.30 Å and 5 Ni at a mean 2.80 Å", "Voronoi_volume_A3": 11.2}, "guest_to_neighbours_A": {"Si": [2.34, 2.34, 2.45, 2.45, 2.52, 2.52], "Ni": [2.55, 2.57, 2.57, 3.16, 3.16]}, "guest_Voronoi_volume_A3": 12.5, "largest_move_of_the_host_A": 0.18, "guest_Bader_charge_e": 0.04, "segregation_energy_eV": -0.25}}, {"form": "in place of Ni, 2.7 Å from the plane", "such_places_per_nm2": 12.05, "r²SCAN": {"site_without_the_guest": {"neighbours": "6 Si at a mean 2.33 Å and 5 Ni at a mean 2.80 Å", "Voronoi_volume_A3": 11.6}, "guest_to_neighbours_A": {"Si": [2.34, 2.34, 2.38, 2.43, 2.54, 2.58], "Ni": [2.4, 2.52, 2.99]}, "guest_Voronoi_volume_A3": 12.7, "largest_move_of_the_host_A": 0.28, "guest_Bader_charge_e": 0.14, "segregation_energy_eV": -0.2}}, {"form": "in place of Ni, 3.1 Å from the plane", "such_places_per_nm2": 12.05, "r²SCAN": {"site_without_the_guest": {"neighbours": "6 Si at a mean 2.33 Å and 4 Ni at a mean 2.68 Å", "Voronoi_volume_A3": 11.5}, "guest_to_neighbours_A": {"Si": [2.35, 2.39, 2.41, 2.47, 2.54, 2.56], "Ni": [2.45, 2.48, 2.92, 2.99]}, "guest_Voronoi_volume_A3": 12.8, "largest_move_of_the_host_A": 0.33, "guest_Bader_charge_e": 0.16, "segregation_energy_eV": -0.14}}], "lowest_form": {"segregation_energy_eV": {"r²SCAN": -0.37, "PBEsol": -0.39, "RPBE": -0.31}, "agreement": "The methods agree on the sign. In r²SCAN, PBEsol and RPBE the boundary binds the guest. They span 0.08 eV, or 21% of the largest."}, "cohesion": {"method": "The cell is parted at the weakest cut that was found for the clean boundary (others may be as weak) by 13 Å of vacuum, with a dipole correction, and relaxed. The change in the work of separation is the guest's energy on the faces less that in its lowest form at the boundary (Rice and Wang's measure), so a positive one strengthens it and a negative one embrittles it. This is ideal brittle parting, with no plasticity, and it matters only as far as the guest gathers there. r²SCAN relaxed 3 of the potential's forms on the faces.", "lab_check": "Too few measurements could be compared to pass or fail our changes to cohesion in conducting compounds. r²SCAN had the right sign for 0 of 2 guests that mechanical tests find to strengthen NiAl's boundaries, or for 2 of 2 with the guest left where the cut finds it. No other compound was checked.", "with_the_guest_in_its_lowest_form_on_or_just_under_either_face": {"form": "in place of Ni, 0.2 Å beyond the outermost plane of a face that ends in Si", "r²SCAN": {"site_without_the_guest": {"neighbours": "5 Si at a mean 2.30 Å and 4 Ni at a mean 2.67 Å"}, "guest_off_that_site_A": 1.41, "guest_to_neighbours_A": {"Ni": [2.28, 2.54], "Si": [2.41, 2.52, 2.68, 2.74, 3.01]}, "largest_move_of_the_host_A": 0.34, "guest_Bader_charge_e": 0.17, "change_in_work_function_eV": 0.01, "segregation_energy_eV": -1.69}, "change_in_work_of_separation_eV_per_guest": {"r²SCAN": -1.32, "PBEsol": -1.35, "RPBE": -1.15}, "at_this_coverage": {"r²SCAN": {"J_m2": -0.32, "percent_of_the_clean_work": -10.1}}, "agreement": "The methods agree on the sign. In r²SCAN, PBEsol and RPBE it lowers the work of separation of the boundary. They span 0.20 eV, or 15% of the largest."}, "with_the_guest_left_where_that_cut_finds_it": "the same form"}, "structure": {"about": "The lowest form at the boundary, relaxed in r²SCAN, in Å, from the guest outwards. The boundary is normal to z.", "cell": [[5.111, 6.496, 0.0], [-5.111, 6.496, 0.0], [0.0, 0.0, 28.746]], "atoms": "Si 0.00 0.00 0.00; Si -0.99 -2.06 0.80; Si -1.84 1.42 0.81; Ni 2.41 -0.57 -0.22; Si 0.85 -2.00 -1.24; Si 1.65 1.39 -1.29; Si 1.66 -0.23 1.90; Ni -0.06 2.53 -0.22; Ni -2.52 -0.56 -0.23; Ni -0.09 1.09 2.46; Si -1.69 -0.22 -2.31; Ni -0.01 1.11 -3.03; Ni 0.00 -1.59 2.84; Si 0.94 3.04 1.74; Ni -0.10 -1.58 -3.29; Si 3.38 1.33 0.73; Si -1.02 3.02 -2.21; Si -3.48 1.32 -1.21; Ni -0.05 -3.91 -0.24; Si -3.56 -0.25 1.75; Si 0.96 -3.48 1.74; Si -1.67 -0.29 3.66; Ni 2.48 3.25 -0.25; Si 3.46 -0.23 -2.19; Ni 2.52 -3.23 -0.27; Ni 2.49 1.67 2.87; Ni -2.54 -2.17 2.55; Ni 2.59 -2.19 2.54; Si -1.06 -3.48 -2.21; Ni -2.64 1.65 2.91; Si 1.58 -0.29 -4.11; Ni 2.45 -2.17 -2.98; Ni 2.53 1.65 -3.36; Ni -2.58 1.67 -3.33; Ni -2.69 -2.17 -2.99; Si -0.95 4.60 0.72; Si -0.94 2.96 3.66; Si 0.84 4.60 -1.18; Si 0.87 1.32 4.59; Si 3.48 -0.27 3.67; Ni 5.05 -0.01 -0.24; Si -0.94 -3.53 3.65; Si 0.85 2.98 -4.13; Si 1.60 -1.93 4.61; Si -0.97 1.35 -5.09; Ni -0.08 -0.62 5.38; Si -3.56 -0.27 -4.10; Si 0.85 -3.52 -4.10; Ni 0.00 4.89 2.84; Si -1.69 -1.92 -5.06; Ni -0.02 -0.62 -5.84; Ni -0.10 4.90 -3.29; Ni -0.09 -5.40 2.48; Si -3.52 -1.93 4.62; Ni -0.01 -5.39 -2.93; Ni 2.47 -0.04 5.73; Ni -2.64 -0.04 5.73; Si 3.43 -1.92 -5.06; Ni 2.55 2.62 5.38; Ni -2.56 2.62 5.39; Ni 0.00 3.20 5.74; Ni 0.00 -3.29 5.73; Ni 2.55 -0.04 -6.18; Si -0.96 1.26 6.50; Ni -2.58 -0.03 -6.19; Ni 2.47 2.63 -5.84; Ni -2.66 2.64 -5.85; Si 0.86 -5.18 4.60; Si -1.68 -1.99 6.50; Ni -0.10 3.22 -6.22; Ni -0.09 -3.29 -6.19; Si 0.87 1.27 -6.96; Si -0.96 -5.17 -5.05; Si 1.58 -1.98 -6.96; Si 0.87 -0.37 7.47; Si 3.43 -1.99 6.51; Ni -0.08 5.87 5.39; Si -0.96 -0.37 -7.92; Si -3.52 -1.98 -6.97; Si 1.60 2.87 7.46; Ni -0.01 5.88 -5.84; Si -0.96 -5.23 6.51; Si 1.60 -3.62 7.47; Ni -0.08 -2.32 8.24; Si -4.24 -0.38 7.47; Si -1.70 2.88 -7.93; Ni 2.55 0.93 8.24; Ni -2.56 0.93 8.24; Ni -0.01 1.51 8.58; Si 0.86 -5.23 -6.96; Si -1.69 -3.62 -7.92; Si 4.15 -0.37 -7.92; Ni -0.01 -2.32 -8.70; Ni 2.47 0.93 -8.70; Ni 2.47 -1.73 8.58; Ni -2.64 -1.73 8.57; Ni -2.65 0.93 -8.69; Ni -0.09 1.52 -9.03; Ni -0.08 4.17 8.25; Si -0.95 -0.44 9.37; Ni 2.54 -1.73 -9.03; Ni -2.57 -1.73 -9.03; Ni -0.01 4.18 -8.71; Si 0.86 -0.43 -9.83; Ni -0.01 -4.98 8.58; Si -1.69 2.81 9.37; Si -1.69 -3.68 9.37; Si 4.16 -0.44 9.37; Ni -0.09 -4.98 -9.04; Si 1.60 2.82 -9.83; Si 1.58 1.17 10.32; Si 0.89 -2.08 10.32; Si 1.60 -3.68 -9.83; Si -4.25 -0.43 -9.83; Si -1.67 1.17 -10.77; Si -3.53 1.17 10.32; Si -0.98 -2.07 -10.78; Si 0.89 4.42 10.32; Ni -0.08 2.49 11.08; Si 3.44 1.17 -10.77; Ni 2.55 -0.76 11.08; Ni -2.56 -0.76 11.08; Ni 0.01 -0.21 11.47; Si -0.98 4.42 -10.78; Ni -0.08 -4.01 11.08; Ni -0.01 2.49 -11.54; Ni 2.47 -0.76 -11.54; Ni -2.64 -0.76 -11.54; Ni -0.11 -0.21 -11.93; Ni 2.45 3.04 11.47; Ni -2.66 3.04 11.47; Ni -0.01 -4.00 -11.54; Si -1.62 1.12 12.18; Si -1.03 -2.13 12.18; Ni -2.54 3.04 -11.93; Ni 2.57 3.04 -11.93; Si 3.50 1.12 12.18; Si 1.52 1.12 -12.64; Si 0.94 -2.13 -12.64; Si -1.03 4.37 12.18; Ni 0.01 6.29 11.47; Si -3.59 1.12 -12.64; Si 1.63 -0.41 13.19; Si 0.94 4.37 -12.64; Ni -0.11 6.29 -11.92; Si 0.83 2.84 13.19; Si -3.48 -0.41 13.19; Si 0.83 -3.66 13.19; Si -1.73 -0.41 -13.65; Si -0.92 2.84 -13.65; Si 3.39 -0.41 -13.65; Si -0.92 -3.66 -13.65; Ni -0.05 0.91 14.14; Ni -0.05 -1.69 14.14; Ni 2.51 1.56 14.14; Ni -2.60 1.56 14.14; Ni 2.51 -2.33 14.14; Ni -2.60 -2.33 14.14; Ni -0.05 4.81 14.14; Ni -0.05 -5.58 14.14"}, "run_times": ["relaxations with the learned potential PET-MAD, which propose the guest's sites, 3 runs (96 to 160 atoms): 37 to 143 s each on 16 vCPUs (AMD EPYC, Intel Xeon).", "r²SCAN relaxation, 10 runs (96 to 160 atoms): 98 to 442 s each on 8 vCPUs (AMD EPYC).", "r²SCAN single point, with a search for lower electronic states, in the DFT code, 2 runs (96 atoms): 336 to 422 s each on 8 vCPUs (AMD EPYC).", "PBEsol stresses of the perfect crystal, for its lattice, in the DFT code (8 atoms): 54 s on 16 vCPUs (AMD EPYC).", "PBEsol single point, with a search for lower electronic states, in the DFT code, 2 runs (96 atoms): 165 to 227 s each on 8 vCPUs (AMD EPYC).", "RPBE stresses of the perfect crystal, for its lattice, in the DFT code (8 atoms): 49 s on 16 vCPUs (AMD EPYC).", "RPBE single point, with a search for lower electronic states, in the DFT code, 2 runs (96 atoms): 156 to 180 s each on 8 vCPUs (AMD EPYC).", "r²SCAN single point, with a search for lower electronic states, in the DFT code, 5 runs (160 atoms): 39 to 70 s each on one H200.", "r²SCAN single point, with a search for lower electronic states, in the DFT code, 2 runs (160 atoms): 49 to 76 s each on one H100.", "PBEsol single point, with a search for lower electronic states, in the DFT code (160 atoms): 23 s on one H100.", "PBEsol single point, with a search for lower electronic states, in the DFT code, 3 runs (160 atoms): 21 to 28 s each on one H200.", "RPBE single point, with a search for lower electronic states, in the DFT code, 4 runs (160 atoms): 22 to 34 s each on one H200.", "r²SCAN relaxation, 5 runs (160 atoms): 13 to 26 s each on one H200.", "r²SCAN relaxation (160 atoms): 19 s on one H100."]}